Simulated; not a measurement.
{"formula": "Ce3Pr2TbN6", "space_group": "C2/m", "property": "magnetic ground state among collinear orders", "method": {"name": "r²SCAN", "program": "our DFT code", "known_error": "On compounds of Ce, Yb and the actinides in our tests, it told rightly whether a magnet has a net moment or is an antiferromagnet in 29 of 41, and gave moments to 30 of 43 that have no magnetic order. Its competing phases and elements may have used any of our builds. Put on one zero, their energies agreed within 0.13 meV per atom in nine of ten, but about one magnetic run in fifty ended in another state."}, "notes": ["The moments are spins alone, and a site's is that within a sphere whose radius is about 0.4 of its atom's shortest bond.", "A label such as Ce1 counts that element's sites, in the structure's order.", "Pr and Tb are calculated as trivalent, with their 4f electrons held in the core, so those moments and levels are left out. Their PAW files are pslibrary's, regenerated with an added f projector that was set by agreement with VASP.", "r²SCAN leaves the 4f electron of trivalent Ce at the Fermi level, which can make an insulator a metal. A partly filled 4f shell has several states in r²SCAN, and a calculation can end in one that is up to 0.1 eV per atom above the lowest.", "r²SCAN can give a metal moments that are too large, or that the real one lacks, and can choose the wrong order.", "The moment on Ce is the spin alone, without the orbital moment, which opposes the spin and is usually larger."], "caution": "Some of these results are doubtful; see the notes after them.", "values": {"magnetic_order_without_the_4f_moments_of_Pr_and_Tb": "antiferromagnetic", "kind_of_order_is_decided_in_this_method": true, "net_moment_without_the_4f_moments_of_Pr_and_Tb_μB_per_formula_unit": 0.0, "site_moments_without_the_4f_moments_of_Pr_and_Tb_μB": {"Ce1": [0.46, -0.46], "Ce2": [0.46, -0.46]}, "list_of_orders": [{"order": "the ground state's order (spins opposed in none of the Ce2–Ce2 pairs at 3.57 Å, none of the Ce1–Ce2 pairs at 3.59 Å, none at 3.61 Å, all at 6.22 Å and 1/4 of the Ce1–Ce1 pairs at 6.23 Å)", "energy_meV_per_magnetic_atom": -3.9}, {"order": "parallel spins", "energy_meV_per_magnetic_atom": 0}, {"order": "spins opposed in none of the Ce2–Ce2 pairs at 3.57 Å, half of the Ce1–Ce2 pairs at 3.59 Å, none at 3.61 Å, half at 6.22 Å and half of the Ce1–Ce1 pairs at 6.23 Å", "energy_meV_per_magnetic_atom": 9.2}, {"order": "spins opposed in all of the Ce2–Ce2 pairs at 3.57 Å, half of the Ce1–Ce2 pairs at 3.59 Å, none at 3.61 Å, half at 6.22 Å and 3/4 of the Ce1–Ce1 pairs at 6.23 Å", "energy_meV_per_magnetic_atom": 10.6}]}, "structure": {"cell": {"a": 6.234, "b": 10.8, "c": 6.227, "beta": 109.47}, "sites": [["Ce", "2a", 0, 0, 0], ["Ce", "4g", 0, 0.3346, 0], ["Pr", "4h", 0, 0.1668, 0.5], ["Tb", "2d", 0, 0.5, 0.5], ["N", "4i", 0.2644, 0, 0.7599], ["N", "8j", 0.2471, 0.3391, 0.7587]], "relaxed_in": "r²SCAN", "starting_structure": "a calculated one from the Alexandria database"}, "ground_state": {"method": "r²SCAN", "program": "our DFT code", "energy_above_hull_meV_per_atom": 10}, "notes_on_the_results": {"notes": ["By their coarse meshes of k-points, the list's energies can be several meV off.", "Spins are parallel out to 3.61 Å, and opposed in all of the Ce1–Ce2 pairs at 6.22 Å and in 1/4 of the Ce1–Ce1 pairs at 6.23 Å. The spins form alternating (001) layers, 5.9 Å apart.", "This is the lowest state found from 15 collinear starts. The list's distances and energies, per Ce, are from rougher runs with fewer k-points, on the structure relaxed from parallel spins. With the full k-points, and relaxed only where that promised a gain, this state lies 4.4 meV per Ce below parallel spins. Relaxing this order promised next to no gain, so its structure is the one to which the parallel start relaxed. The list leaves out further states, from +10.1 up."]}}